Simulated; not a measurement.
{"formula": "VIr2Zn2", "space_group": "Cmmm", "property": "magnetic moments under pressure", "method": {"name": "r²SCAN, from cells of slightly less and more volume with the shape and atoms relaxed, at 0 K", "program": "dft", "known_error": "In our tests of r²SCAN on three strongly magnetic metals, the net moment's fall with pressure was within 12% of the measured one in two of them, but three times too small in YFe₂, and in 29 crystals whose d ln m/d ln V was 1 or more, another meta-GGA found no magnetic order in half, and typically differed by a factor of two in the rest."}, "notes": ["The values leave out spin–orbit coupling.", "The remaining notes are on the crystal's structure and ground state.", "r²SCAN can give a metal moments that are too large, or that the real one lacks, and can choose the wrong order."], "caution": "Some of these results are doubtful; see the notes after them.", "values": {"log_moment_slope_with_log_volume": 1.67, "hydrostatic_bulk_modulus_GPa": 170}, "structure": {"cell": {"a": 2.799, "b": 18.086, "c": 2.842}, "sites": [["V", "2a", 0, 0, 0], ["Ir", "4j", 0, 0.4082, 0.5], ["Zn", "4i", 0, 0.1886, 0]], "relaxed_in": "r²SCAN", "starting_structure": "a calculated one from the Alexandria database"}, "ground_state": {"method": "r²SCAN", "program": "dft", "energy_above_hull_meV_per_atom": 65, "magnetic_order": "antiferromagnetic", "kind_of_order_is_decided_in_this_method": false}, "notes_on_the_results": {"notes": ["With 2% less and more volume (steps of 0.02 in ln V), and the shape and atoms relaxed, in the same magnetic order, the pressure changes by +3.62 and −3.19 GPa, which is a bulk modulus of 170 GPa. Each 1% of volume changes a by 0.26%, b by 0.40% and c by 0.34%.", "The integral of the spin density's size, which is 0.17 μB per atom, changes by −3.78% when squeezed and by +2.89% when stretched, so d ln m/d ln V is 1.67.", "In this method a strain lowers the structure's energy, so it is mechanically unstable, and these results are for it with its symmetry kept.", "The remaining notes are on the crystal's structure and ground state.", "The magnetic order is undecided, since the lowest states are too close to rank with confidence."]}, "run_times": {"this_property": ["r²SCAN relaxation in a fixed cell, 8 runs (10 atoms, 624 k-points, spin-polarised): from 23 s (3 steps) to 56 s (4 steps) on 16 vCPUs (Intel Xeon), summing to 5.5 min."]}}